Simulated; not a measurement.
{"title": "On fluorinated α-Al₂O₃(0001), with 10.2 F per nm², HBr hands one Br to one Al atom, and leaves with one of the surface's halogen atoms", "sort": "barrier of a ligand exchange", "process": "A model of a step in thermal atomic layer etching. Materials and reagents are varied systematically, so this pair needn't be a known or workable etch.", "equation": "F* + HBr → Br* + HF", "notation": "A star marks what is bound to the surface. Each gas is the one written molecule, though some would condense or form dimers, as those of Al and Ga do strongly.", "surface": "fluorinated α-Al₂O₃(0001), with 10.2 F per nm². The reacting atom is one of the top Al atoms, chosen for its bonds to F. It starts with 2 O and 2 F as neighbours, of which 1 F is terminal. Only paths that hand the ligand to that atom were searched.", "series": [{"series": "On fluorides and fluorinated surfaces, HBr hands one Br to a metal atom, and leaves with one of the surface's halogen atoms", "what_changes": "the surface", "here": "fluorinated α-Al₂O₃(0001), with 10.2 F per nm²"}, {"series": "On surfaces of Al₂O₃ that end in a halide, HBr hands one Br to a metal atom, and leaves with one of the surface's halogen atoms", "what_changes": "the face or the site", "here": "fluorinated α-Al₂O₃(0001), with 10.2 F per nm²"}, {"series": "On fluorinated α-Al₂O₃(0001), with 10.2 F per nm², a reagent hands one Br to one Al atom, and leaves with one of the surface's halogen atoms", "what_changes": "the reagent", "here": "HBr"}, {"series": "On fluorinated α-Al₂O₃(0001), with 10.2 F per nm², HL hands one L to one Al atom, and leaves with one of the surface's halogen atoms", "what_changes": "the ligand L", "here": "Br"}], "method": {"slab": "The slab was cut from the bulk crystal, with 4 Al–O₃–Al layers, of which the lowest is held. Some of the top layer's O were each exchanged for two F, at places that were sought with the learned potential PET-MAD and ranked in r²SCAN+rVV10. Its back has the same ending, which is held too. For this record DFT relaxed all but the 42 held atoms of the slab's 154 (Al₅₆O₇₀F₂₈), in a periodic cell of 12.58 by 12.58 Å at 120° (1.37 nm²) that is 27.5 Å high.", "dft": "Plane-wave PAW DFT, with a cutoff of 570 eV (around which the plane waves fade out), the Γ point alone, Gaussian smearing of 0.02 eV and a dipole correction. Each gas is one molecule in a box, at the same cutoff. Structures were converged on r²SCAN+rVV10's own forces, to 0.03 eV/Å unless a doubt says otherwise, by our optimiser, in which a learned potential only chooses the next point. Each energy is then a single point with a search for lower electronic states, magnetic ones included. The values in HSE06-D3(BJ), rev-vdW-DF2, RPBE and ωB97M-V are such single points on r²SCAN+rVV10's structures, and not those methods' own minima or saddles. RPBE has no dispersion term, so can put a state that dispersion binds, as it does a large adsorbed molecule, far too high.", "search": "Paths were searched with the potential PET-MAD (PET-MAD-S 1.6, learned from r²SCAN without spin), with D3(BJ) added. From 15 choices of reacting atoms it relaxed 320 poses with the bonds half made, tried to climb from 53 of them to saddles, and drove the bonds from 30 other starts, and found 57 paths, repeats included. The choices were of these sorts: H goes to a terminal F of the same Al atom; H goes to a terminal F that isn't bonded to that Al atom; H goes to a bridging F of the same Al atom; H goes to a bridging F that isn't bonded to that Al atom. 2 of the lowest paths were then tried in the DFT run that was kept. A path, or another reaction altogether, may exist. Where a path's products lie above its saddle, it was ranked mostly by their energy in the potential.", "zero_point_terms": "They are harmonic, from the vibrations of 7 atoms at and around the reacting bonds, with all the others held.", "warnings": "The optimiser's points go through the program's interface for dynamics, which can warn of a trajectory's energy whenever the search jumps to an unrelated structure. A real change of electronic state at a given structure shows against its single point, and is then listed as a doubt."}, "known_errors": ["This sort missed our check against the temperatures at which chlorosilanes begin to exchange Cl for F on fluoride powders, which tests only an order. Over 14 cases, the path's highest point over the free reagent in r²SCAN+rVV10 put 16 of 22 like pairs (73%) in the measured order, where the mark was 75% and chance gives 50%. No other reagent or sort of surface was tested. Si(CH₃)₄, which doesn't react, lay above SiCl₄ on 5 of the 5 fluorides that have both values, where the mark was 5 of 6. No single step's measured barrier was found.", "A search with twice the effort and another seed led DFT to a highest saddle or a product over 0.1 eV lower in 8 of 28 repeated cases (by up to 1.19 eV), and to another sort of outcome in 3. On bare oxides alone, it found a lower one in 4 of 7. A finer k-mesh changed 14 cases' energies by 0.003 eV on average (0.4% of their mean size), and by at most 0.01.", "Molecules and crystals passed our check of the changes between like cases, against measured or tabulated enthalpies, which include the vibrations that these energies lack. r²SCAN+rVV10's mean errors, with their shares of the enthalpies' mean size, were 0.17 eV (5%) for 19 sublimations of halides, 0.10 eV (9%) for 13 gaseous dimers and adducts, 0.31 eV (33%) for 9 gas reactions that each exchange two to four F for Cl (half of it from InF₃ alone) and 0.33 eV (35%) for 4 reactions that form gaseous acetylacetonates. In the first two groups its values mostly lie above the enthalpies. On r²SCAN+rVV10's structures the four shares were 4, 8, 50 and 52% in HSE06-D3(BJ); 11, 10, 39 and 46% in rev-vdW-DF2; 43, 42, 41 and 53% in RPBE; 4, 5, 35 and 24% in ωB97M-V.", "Energies are electronic ones, extrapolated to no smearing, with no zero-point, thermal or entropy terms and no spin–orbit coupling. They hold for this slab and coverage, and the slab's size wasn't varied for this case.", "No deeper bound state was searched for in this case."], "reacting_bonds": {"where_the_product's_search_began": "H goes to a terminal F of the same Al atom", "bonds_to_form": ["Br156–Al144", "H155–F153"], "bonds_to_break": ["H155–Br156"], "bonds_free_to_break_or_stay": ["F153–Al144"]}, "outcome": "No path for this step was found, so the barrier is unknown. The search ended thus: “The search hadn't ended after 540 DFT calculations.” The product is the lowest that a separate search with the potential found, relaxed by DFT.", "values": [{"quantity": "barrier", "definition": "No path was found.", "eV": null}, {"quantity": "adsorption energy", "definition": "The energy of the adsorbed complex less that of the reactants apart. It's negative where the gas binds, before it reacts. Only places near the reacting sites were searched.", "eV": {"r²SCAN+rVV10": -0.4, "HSE06-D3(BJ)": -0.39, "rev-vdW-DF2": -0.29, "RPBE": 0.2, "ωB97M-V": -0.33}, "agreement": "The slab's 4 methods with dispersion agree on the sign, and span 0.11 eV, or 28% of r²SCAN+rVV10's value. RPBE, without dispersion, has the opposite sign to r²SCAN+rVV10.", "zero_point_term_to_add_eV": {"r²SCAN+rVV10": 0.05}}, {"quantity": "reaction energy", "definition": "The energy of the products apart less that of the reactants apart. It's negative where the step releases energy.", "eV": {"r²SCAN+rVV10": 0.2, "HSE06-D3(BJ)": 0.02, "rev-vdW-DF2": 0.2, "RPBE": 0.27, "ωB97M-V": 0.16}, "agreement": "The slab's 4 methods with dispersion agree on the sign, and span 0.18 eV, or 90% of r²SCAN+rVV10's value. RPBE, without dispersion, has the same sign as r²SCAN+rVV10.", "zero_point_term_to_add_eV": {"r²SCAN+rVV10": 0.05}}], "notes": ["DFT also converged a saddle of a proposed path, at -0.22 eV from the reactants apart, which isn't on the path that is given."], "states": {"about": "All of these are r²SCAN+rVV10's, unless a key names another method. An atom's number is its place in the cell, and a bonded neighbour is any atom within about 1.3 times the sum of the covalent radii, which at a saddle can be a mere contact. Energies count from the surface before the step, with any arriving gas far away. Stiff vibrations are the harmonic ones above 1300 cm⁻¹, of the atoms around the reacting bonds alone. A slab's gap and edges are those of the whole thin slab at its k-points, surface states and underside included, so they aren't the material's own. Where a molecule has no bound empty level, its LUMO is a state of its box. The dipole is the whole cell's, and is positive where its positive end is on top.", "in_order": [{"state": "the surface before the step", "is": "a minimum", "lengths_Å": {"F153–Al144": 1.63}, "bonded_neighbours_Å": {"Al144": "F153 1.63, F137 1.87, O130 1.75, O125 1.75", "F153": "Al144 1.63"}, "bader_charges_e": {"Al144": 2.6, "F153": -0.86}, "gap_eV": {"r²SCAN+rVV10": 6.53, "HSE06-D3(BJ)": 7.62}, "band_edges_from_the_vacuum_eV": {"r²SCAN+rVV10": {"highest_filled": -10.26, "lowest_empty": -3.73}, "HSE06-D3(BJ)": {"highest_filled": -11.18, "lowest_empty": -3.56}}, "dipole_e_Å": -0.01}, {"state": "the arriving gas", "is": "a molecule of HBr", "lengths_Å": {"H155–Br156": 1.42}, "stiff_vibrations_per_cm": [2637], "bonded_neighbours_Å": {"H155": "Br156 1.42", "Br156": "H155 1.42"}, "bader_charges_e": {"H155": 0.13, "Br156": -0.13}, "homo_lumo_gap_eV": {"r²SCAN+rVV10": 6.8, "HSE06-D3(BJ)": 7.32}}, {"state": "the adsorbed complex", "is": "a minimum off the path, the lowest that was found with the gas whole, which may lie at another site", "energy_eV": -0.4, "lengths_Å": {"H155–Br156": 1.45, "Br156–Al144": 2.66, "H155–F151": 1.63}, "stiff_vibrations_per_cm": [2237], "bonded_neighbours_Å": {"Al144": "F153 1.66, F137 2.08, O130 1.77, O125 1.77, Br156 2.66", "F151": "Al146 1.66", "H155": "Br156 1.45", "Br156": "H155 1.45, Al144 2.66"}, "bader_charges_e": {"Al144": 2.59, "F151": -0.85, "H155": 0.28, "Br156": -0.26, "sum over the atoms from the gas": 0.02}, "gap_eV": {"r²SCAN+rVV10": 6.01, "HSE06-D3(BJ)": 6.81}, "dipole_e_Å": 0.42}, {"state": "the surface after the step", "is": "a minimum", "lengths_Å": {"Br156–Al144": 2.21}, "bonded_neighbours_Å": {"Al144": "O130 1.76, O125 1.76, F137 1.89, Br156 2.21", "Br156": "Al144 2.21"}, "bader_charges_e": {"Al144": 2.54, "Br156": -0.77}, "gap_eV": {"r²SCAN+rVV10": 5.26, "HSE06-D3(BJ)": 6.01}, "band_edges_from_the_vacuum_eV": {"r²SCAN+rVV10": {"highest_filled": -8.81, "lowest_empty": -3.55}, "HSE06-D3(BJ)": {"highest_filled": -9.38, "lowest_empty": -3.37}}, "dipole_e_Å": 0.13}, {"state": "the leaving gas", "is": "a molecule of HF", "lengths_Å": {"H155–F153": 0.92}, "stiff_vibrations_per_cm": [4093], "bonded_neighbours_Å": {"F153": "H155 0.92", "H155": "F153 0.92"}, "bader_charges_e": {"F153": -0.72, "H155": 0.72}, "homo_lumo_gap_eV": {"r²SCAN+rVV10": 9.74, "HSE06-D3(BJ)": 10.74}}]}, "structures": {"about": "Positions in Å of the reacting groups and the atoms that hold them, with the vacuum along +z. The minima and saddles are r²SCAN+rVV10's. The slab is periodic in its plane, so two bonded atoms may be printed a cell apart.", "the surface before the step": "O125 6.86 0.42 14.73; O130 4.07 -0.03 14.76; F137 5.04 2.57 14.80; Al144 5.36 0.87 15.52; F153 5.34 1.14 17.12", "the surface after the step": "O125 6.85 0.42 14.73; O130 4.07 -0.03 14.76; F137 5.05 2.57 14.79; Al144 5.36 0.87 15.54; Br156 5.34 1.19 17.73"}, "run_times": ["search for a molecule's low forms with the learned potential OrbMol-v2, 2 runs (2 atoms): 9 to 16 s each on 8 vCPUs (AMD EPYC).", "search for the step's paths with the learned potential PET-MAD and D3(BJ), 2 runs (156 atoms): 6,751 to 9,377 s each on 16 vCPUs (AMD EPYC, Intel Xeon).", "r²SCAN+rVV10 relaxation, with the learned potential PET-MAD choosing the steps, 12 runs (154 to 156 atoms): 93 to 509 s each on 16 vCPUs (AMD EPYC, Intel Xeon).", "r²SCAN+rVV10 single point, with a search for lower electronic states, 11 runs (154 to 156 atoms): 59 to 180 s each on 16 vCPUs (AMD EPYC, Intel Xeon, Intel Xeon 6975P-C).", "r²SCAN+rVV10 relaxation of a molecule in the DFT code, with the learned potential PET-MAD choosing the steps, 3 runs (2 atoms): 12 to 22 s each on 8 vCPUs (AMD EPYC, Intel Xeon 6975P-C).", "r²SCAN+rVV10 single point of a molecule in the DFT code, with a search for lower electronic states, 5 runs (2 atoms): 13 to 36 s each on 8 vCPUs (AMD EPYC, Intel Xeon 6975P-C).", "r²SCAN+rVV10 search for saddles and their ends in the DFT code, with the learned potential PET-MAD choosing the steps, 2 runs (156 atoms): 10,458 to 16,718 s each on 16 vCPUs (AMD EPYC, Intel Xeon 6975P-C).", "search for the lowest product with the learned potential PET-MAD and D3(BJ) (156 atoms): 554 s on 16 vCPUs (AMD EPYC).", "rev-vdW-DF2 single point of a molecule in the DFT code, with a search for lower electronic states, 4 runs (2 atoms): 14 to 19 s each on 8 vCPUs (AMD EPYC).", "RPBE single point of a molecule in the DFT code, with a search for lower electronic states, 4 runs (2 atoms): 8 to 9 s each on 8 vCPUs (AMD EPYC).", "HSE06-D3(BJ) single point of a molecule in the DFT code, with a search for lower electronic states, 4 runs (2 atoms): 13 to 21 s each on 8 vCPUs (AMD EPYC).", "ωB97M-V single point of a molecule in the DFT code, with a search for lower electronic states, 4 runs (2 atoms): 32 to 66 s each on 8 vCPUs (AMD EPYC).", "rev-vdW-DF2 single point, with a search for lower electronic states, 6 runs (154 to 156 atoms): 57 to 78 s each on 16 vCPUs (AMD EPYC, AMD EPYC 9755, Intel Xeon, Intel Xeon 6975P-C).", "RPBE single point, with a search for lower electronic states, 6 runs (154 to 156 atoms): 25 to 88 s each on 16 vCPUs (AMD EPYC, Intel Xeon, Intel Xeon 6975P-C).", "HSE06-D3(BJ) single point, with a search for lower electronic states, 2 runs (154 atoms): 15 to 18 s each on one H200.", "ωB97M-V single point, with a search for lower electronic states, 2 runs (154 atoms): 22 to 31 s each on one H200.", "HSE06-D3(BJ) single point, with a search for lower electronic states, 4 runs (154 to 156 atoms): 15 to 18 s each on one H100.", "ωB97M-V single point, with a search for lower electronic states, 4 runs (154 to 156 atoms): 25 to 34 s each on one H100.", "r²SCAN+rVV10 force constants by finite differences in the DFT code, 4 runs (154 to 156 atoms): 257 to 628 s each on 16 vCPUs (AMD EPYC, Intel Xeon, Intel Xeon 6975P-C).", "r²SCAN+rVV10 force constants by finite differences in the DFT code, 2 runs (2 atoms): 31 to 41 s each on 8 vCPUs (AMD EPYC).", "search for low forms with the learned potential PET-MAD and D3(BJ) (154 atoms): 1,922 s on 16 vCPUs (AMD EPYC).", "r²SCAN+rVV10 relaxation of a molecule in the DFT code, with the learned potential OrbMol-v2 choosing the steps, 2 runs (2 atoms): 12 to 13 s each on 16 vCPUs (AMD EPYC)."]}